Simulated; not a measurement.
{"formula": "Pb2HIO6", "space_group": "P1", "property": "relaxed structure and formation energy", "method": {"name": "r²SCAN", "program": "dft", "known_error": "On oxides and halides in our tests, it missed measured formation enthalpies by 0.07 eV per atom and volumes by 1% on average. Its competing phases and elements may have used any of our builds. Put on one zero, their energies agreed within 0.13 meV per atom in nine of ten, but about one magnetic run in fifty ended in another state."}, "notes": ["The values with spin–orbit coupling rest on a further run, with no atom moved. All the others leave it out. In our tests on four compounds of Pb, formation energies lay 0.12 eV per atom below measured enthalpies on average without the coupling, and 0.03 below with it.", "The hull is built from a list of measured and predicted phases of these elements, in the same method. Most of those were relaxed by a learned potential and then loosely by DFT, which in a few left the potential's cell as it was.", "Without spin–orbit coupling, which lowers free atoms of Tl, Pb, Bi and Po, the cohesive energy is too high.", "A label such as Pb1 counts that element's sites, in the structure's order.", "The formation energy is relative to fcc Pb, H₂ molecules, solid I₂ and O₂ molecules.", "Our list of phases has no other structure of this formula, so none was compared.", "The gap in r²SCAN is typically 20 to 30% too narrow, by our tests."], "values": {"formation_energy_eV_per_atom": -0.832, "energy_above_hull_meV_per_atom": 23, "cohesive_energy_eV_per_atom": 3.46, "band_gap_eV": 3.17, "gap_is_direct": false, "least_direct_gap_eV": 3.49, "density_g_per_cm3": 7.44, "volume_Å3_per_atom": 14.25, "magnetic_order": "none", "formation_energy_with_spin_orbit_eV_per_atom": -0.756, "band_gap_with_spin_orbit_eV": 3.16, "least_direct_gap_with_spin_orbit_eV": 3.33, "dimensions_of_bonding": 3, "is_polar": true, "nearest_neighbours_Å": {"H–O": 0.98, "I–O": 1.83, "Pb–O": 2.45}, "neighbours": {"Pb1": "8 O at 2.47 to 3.06 Å [2 more O at 3.46 to 3.47 Å]", "Pb2": "7 O at 2.45 to 2.98 Å [2 more O at 3.34 to 3.35 Å]", "H": "1 O at 0.98 Å, facing 1 O at 2.05 Å (O–H···O 178°)", "I": "6 O at 1.83 to 2.08 Å", "O1": "1 I at 1.88 Å and 3 Pb (1 at 2.47, 1 at 2.71 and 1 at 2.98 Å)", "O2": "1 I at 1.89 Å and 3 Pb (1 at 2.49, 1 at 2.90 and 1 at 2.99 Å)", "O3, O5 and O6": "1 I at 1.83 to 1.88 Å and 2 Pb at 2.45 to 2.84 Å", "O4": "1 H at 0.98 Å, 1 I at 2.08 Å and 2 Pb at 2.65 and 2.66 Å"}, "shortest_distances_of_other_pairs_Å": {"Pb–I": 3.25, "Pb–Pb": 3.97}, "lowest_mixture_of_other_formulas": [{"formula": "Pb5I2O12", "space_group": "Pnma", "share_of_atoms": 0.475, "formation_energy_eV_per_atom": -0.879, "structure_is_by_analogy": true}, {"formula": "Pb(IO3)2", "space_group": "Pbcn", "share_of_atoms": 0.225, "formation_energy_eV_per_atom": -0.604, "structure_is_from": "the Materials Project"}, {"formula": "H2O", "space_group": "Cmc2_1", "share_of_atoms": 0.15, "formation_energy_eV_per_atom": -1.045, "structure_is_from": "the Materials Project"}, {"formula": "PbO2", "space_group": "P4_2/mnm", "share_of_atoms": 0.15, "formation_energy_eV_per_atom": -0.964, "structure_is_from": "the Materials Project"}], "energy_above_that_mixture_meV_per_atom": 23}, "structure": {"cell": {"a": 5.502, "b": 5.826, "c": 5.92, "alpha": 61.74, "beta": 62.63, "gamma": 64.14}, "sites": [["Pb", "1a", 0, 0, 0], ["Pb", "1a", 0.4646, 0.5318, 0.4948], ["H", "1a", 0.6634, 0.5898, 0.9014], ["I", "1a", 0.275, 0.3155, 0.1517], ["O", "1a", 0.0512, 0.5481, 0.3554], ["O", "1a", 0.0523, 0.525, 0.9182], ["O", "1a", 0.0815, 0.0584, 0.3615], ["O", "1a", 0.4815, 0.6169, 0.8881], ["O", "1a", 0.5261, 0.1376, 0.8997], ["O", "1a", 0.5406, 0.1582, 0.3313]], "relaxed_in": "r²SCAN", "before_relaxation": {"source": "a calculated one from the Alexandria database", "space_group": "P1", "cell": {"a": 5.525, "b": 5.968, "c": 6.072, "alpha": 62.55, "beta": 63.91, "gamma": 64.82}, "sites": [["Pb", "1a", 0, 0, 0], ["Pb", "1a", 0.4612, 0.5256, 0.4924], ["H", "1a", 0.6562, 0.589, 0.8929], ["I", "1a", 0.2813, 0.3168, 0.1311], ["O", "1a", 0.0471, 0.5426, 0.3318], ["O", "1a", 0.0553, 0.5008, 0.902], ["O", "1a", 0.1065, 0.05, 0.3359], ["O", "1a", 0.4721, 0.6228, 0.8765], ["O", "1a", 0.5414, 0.1441, 0.8846], ["O", "1a", 0.5492, 0.1765, 0.3071]]}}, "notes_on_the_results": {"notes": ["DFT reaches this structure both by itself and after a learned potential has taken the relaxation's first steps. No distortion of lower symmetry was looked for, except any that an order of spins or orbitals brings, so the crystal may be unstable against one.", "Through its 8 O, Pb1 shares faces with 2 I, edges with 3 Pb and 1 I, and corners with 7 Pb. Through its 7 O, Pb2 shares a face with 1 I, edges with 3 Pb and 1 I, and corners with 5 Pb and 2 I. Through its 6 O, I shares faces with 3 Pb, edges with 2 Pb, and corners with 2 Pb.", "No moments survive from a start with parallel spins.", "The band gap is indirect, from the zone-boundary point k = (0, 0.5, 0.5) to Γ. The least direct gap lies at Γ. Here k is in the reciprocal axes of the conventional cell."]}, "run_times": {"relaxation_and_ground_state": ["The learned potential PET-MAD, first guess at the structure, which DFT may not use (10 atoms): 14 s on 4 vCPUs (AMD EPYC).", "r²SCAN single point, 3 runs (10 atoms): from 10 s (48 k-points) to 41 s (80 k-points, spin-polarised) on 4 vCPUs (Intel Xeon), summing to 87 s.", "r²SCAN relaxation, 2 runs (10 atoms): 12 s (80 k-points, 11 steps) and 13 s (294 k-points, 2 steps) on 16 vCPUs.", "r²SCAN relaxation, 2 runs (10 atoms, 48 k-points): 16 s (6 steps) and 25 s (8 steps) on 4 vCPUs (Intel Xeon).", "r²SCAN single point with band energies (10 atoms, 4×4×4 k-mesh, bands at 246 k-points): 14 s on 16 vCPUs (Intel Xeon).", "r²SCAN single point with band energies (10 atoms, 4×4×4 k-mesh, bands at 29 k-points): 13 s on 4 vCPUs (Intel Xeon).", "r²SCAN+SOC single point with band energies (10 atoms, 48 k-points, bands at 13 k-points): 14 s on 16 vCPUs (Intel Xeon).", "Together these used 24 vCPU-minutes."]}}